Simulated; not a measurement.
{"series": "Ions by the loss of X from SiHX, in the gas", "what_changes": "the ligand X", "about": "These values are gathered from the members' own records, and the series may have further members that aren't given here. A pair of members is compared in the methods that have both. The methods disagree on it if two put it in opposite orders, each by more than any stated margin, and it's otherwise too close to tell if one is within that margin. Signs are counted likewise. A percentage is null where the mean size is within the margin. Agreement between methods doesn't show that they're right.", "quantities": [{"quantity": "the threshold at 0 K of dissociative attachment, with the electron on what is lost, in eV", "methods_and_checks": ["A threshold is the least energy that an electron has to bring for the parts at rest, with no barrier or resonance calculated, and a negative one means that the step gives out energy. Single points in PySCF, in a triple-zeta basis with diffuse functions (quadruple zeta for CCSD(T)), on ωB97X-D3(BJ) structures, with a shared spin–orbit shift and, unless the value is vertical, zero-point energy. A member may never have been made. Each ion has the lowest form that any start reached. Other isomers weren't searched for, and may lie lower. Thresholds of attachment aren't checked against measurements."], "members": [{"member": "e⁻ + SiCpH → SiH + Cp⁻ (X = Cp)", "ωB97M-V": 1.35, "PBE0-D3(BJ)": 1.39, "r²SCAN-D4": 1.33, "B2GP-PLYP-D3(BJ)": 1.29, "CCSD(T)": 1.26}, {"member": "e⁻ + SiH2 → SiH + H⁻ (X = H)", "ωB97M-V": 2.52, "PBE0-D3(BJ)": 2.5, "r²SCAN-D4": 2.43, "B2GP-PLYP-D3(BJ)": 2.63, "CCSD(T)": 2.52}, {"member": "e⁻ + SiHMe → SiH + CH3⁻ (X = Me)", "ωB97M-V": 3.14, "PBE0-D3(BJ)": 3.12, "r²SCAN-D4": 3.03, "B2GP-PLYP-D3(BJ)": 3.08, "CCSD(T)": 3.05}, {"member": "e⁻ + SiHEt → SiH + C2H5⁻ (X = Et)", "ωB97M-V": 3.25, "PBE0-D3(BJ)": 3.27, "r²SCAN-D4": 3.17, "B2GP-PLYP-D3(BJ)": 3.17, "CCSD(T)": 3.14}, {"member": "e⁻ + SiH(CF3) → SiH + CF3⁻ (X = CF3, trifluoromethyl)", "ωB97M-V": 1.3, "PBE0-D3(BJ)": 1.35, "r²SCAN-D4": 1.27, "B2GP-PLYP-D3(BJ)": 1.28, "CCSD(T)": 1.28}, {"member": "e⁻ + SiH(vinyl) → SiH + C2H3⁻ (X = vinyl, vinyl)", "ωB97M-V": 2.96, "PBE0-D3(BJ)": 3.0, "r²SCAN-D4": 2.92, "B2GP-PLYP-D3(BJ)": 2.99, "CCSD(T)": 2.93}, {"member": "e⁻ + SiH3SiH → SiH + SiH3⁻ (X = SiH3, silyl)", "ωB97M-V": 1.23, "PBE0-D3(BJ)": 1.27, "r²SCAN-D4": 1.21, "B2GP-PLYP-D3(BJ)": 1.32, "CCSD(T)": 1.24}, {"member": "e⁻ + SiHF → SiH + F⁻ (X = F)", "ωB97M-V": 2.88, "PBE0-D3(BJ)": 2.73, "r²SCAN-D4": 2.76, "B2GP-PLYP-D3(BJ)": 2.75, "CCSD(T)": 2.82}, {"member": "e⁻ + SiHCl → SiH + Cl⁻ (X = Cl)", "ωB97M-V": 0.92, "PBE0-D3(BJ)": 0.87, "r²SCAN-D4": 0.84, "B2GP-PLYP-D3(BJ)": 0.84, "CCSD(T)": 0.86}, {"member": "e⁻ + SiHBr → SiH + Br⁻ (X = Br)", "ωB97M-V": 0.52, "PBE0-D3(BJ)": 0.49, "r²SCAN-D4": 0.45, "B2GP-PLYP-D3(BJ)": 0.46, "CCSD(T)": 0.43}, {"member": "e⁻ + SiHI → SiH + I⁻ (X = I)", "ωB97M-V": 0.06, "PBE0-D3(BJ)": 0.08, "r²SCAN-D4": 0.03, "B2GP-PLYP-D3(BJ)": 0.07, "CCSD(T)": 0.0}, {"member": "e⁻ + SiH(NCO) → SiH + NCO⁻ (X = NCO, isocyanato)", "ωB97M-V": 1.27, "PBE0-D3(BJ)": 1.25, "r²SCAN-D4": 1.25, "B2GP-PLYP-D3(BJ)": 1.19, "CCSD(T)": 1.12}, {"member": "e⁻ + SiH(NH2) → SiH + NH2⁻ (X = NH2, amido)", "ωB97M-V": 3.91, "PBE0-D3(BJ)": 3.86, "r²SCAN-D4": 3.82, "B2GP-PLYP-D3(BJ)": 3.82, "CCSD(T)": 3.77}, {"member": "e⁻ + SiH(NHMe) → SiH + NHMe⁻ (X = NHMe, methylamido)", "ωB97M-V": 3.97, "PBE0-D3(BJ)": 3.91, "r²SCAN-D4": 3.86, "B2GP-PLYP-D3(BJ)": 3.93, "CCSD(T)": 3.89}, {"member": "e⁻ + SiH(NHtBu) → SiH + NHtBu⁻ (X = NHtBu, tert-butylamido)", "ωB97M-V": 3.64, "PBE0-D3(BJ)": 3.61, "r²SCAN-D4": 3.51, "B2GP-PLYP-D3(BJ)": 3.59, "CCSD(T)": 3.53}, {"member": "e⁻ + SiH(NMe2) → SiH + NMe2⁻ (X = NMe2, dimethylamido)", "ωB97M-V": 3.63, "PBE0-D3(BJ)": 3.54, "r²SCAN-D4": 3.46, "B2GP-PLYP-D3(BJ)": 3.61, "CCSD(T)": 3.6}, {"member": "e⁻ + SiH(NEt2) → SiH + NEt2⁻ (X = NEt2, diethylamido)", "ωB97M-V": 3.39, "PBE0-D3(BJ)": 3.31, "r²SCAN-D4": 3.2, "B2GP-PLYP-D3(BJ)": 3.37, "CCSD(T)": 3.35}, {"member": "e⁻ + SiH(NiPr2) → SiH + NiPr2⁻ (X = NiPr2, diisopropylamido)", "ωB97M-V": 3.32, "PBE0-D3(BJ)": 3.26, "r²SCAN-D4": 3.14, "B2GP-PLYP-D3(BJ)": 3.29, "CCSD(T)": 3.24}, {"member": "e⁻ + SiH(NsBu2) → SiH + NsBu2⁻ (X = NsBu2, di-sec-butylamido)", "ωB97M-V": 3.19, "PBE0-D3(BJ)": 3.14, "r²SCAN-D4": 3.0, "B2GP-PLYP-D3(BJ)": 3.17}, {"member": "e⁻ + SiH(NSi2H6) → SiH + NSi2H6⁻ (X = NSi2H6, disilylamido)", "ωB97M-V": 1.71, "PBE0-D3(BJ)": 1.65, "r²SCAN-D4": 1.53, "B2GP-PLYP-D3(BJ)": 1.75, "CCSD(T)": 1.65}, {"member": "e⁻ + SiH(OH) → SiH + OH⁻ (X = OH, hydroxo)", "ωB97M-V": 3.47, "PBE0-D3(BJ)": 3.37, "r²SCAN-D4": 3.37, "B2GP-PLYP-D3(BJ)": 3.34, "CCSD(T)": 3.35}, {"member": "e⁻ + SiH(OMe) → SiH + OCH3⁻ (X = OMe, methoxo)", "ωB97M-V": 3.2, "PBE0-D3(BJ)": 3.04, "r²SCAN-D4": 3.01, "B2GP-PLYP-D3(BJ)": 3.13, "CCSD(T)": 3.14}, {"member": "e⁻ + SiH(OEt) → SiH + OEt⁻ (X = OEt, ethoxo)", "ωB97M-V": 3.1, "PBE0-D3(BJ)": 2.94, "r²SCAN-D4": 2.89, "B2GP-PLYP-D3(BJ)": 3.03, "CCSD(T)": 3.03}, {"member": "e⁻ + SiH(OSiH3) → SiH + SiH3O⁻ (X = OSiH3, siloxo)", "ωB97M-V": 2.15, "PBE0-D3(BJ)": 2.02, "r²SCAN-D4": 1.95, "B2GP-PLYP-D3(BJ)": 2.11, "CCSD(T)": 2.07}, {"member": "e⁻ + SiH(SH) → SiH + SH⁻ (X = SH, sulfanyl)", "ωB97M-V": 1.6, "PBE0-D3(BJ)": 1.62, "r²SCAN-D4": 1.6, "B2GP-PLYP-D3(BJ)": 1.57, "CCSD(T)": 1.53}], "agreement": {"margin": 0.05, "all methods": {"on_each_member's_sign": {"agree": 24, "disagree": 0, "too_close_to_tell": 1}, "on_each_pair's_order": {"agree": 279, "disagree": 4, "too_close_to_tell": 17}}, "PBE0-D3(BJ) against ωB97M-V": {"on_each_member's_sign": {"agree": 25, "disagree": 0}, "on_each_pair's_order": {"agree": 284, "disagree": 2, "too_close_to_tell": 14}, "mean_difference": -0.0436, "mean_absolute_difference_as_percent_of_the_mean_size": 2.5, "mean_absolute_difference_in_changes_between_members_as_percent_of_their_mean_size": 5.6}, "r²SCAN-D4 against ωB97M-V": {"on_each_member's_sign": {"agree": 24, "disagree": 0, "too_close_to_tell": 1}, "on_each_pair's_order": {"agree": 286, "disagree": 1, "too_close_to_tell": 13}, "mean_difference": -0.106, "mean_absolute_difference_as_percent_of_the_mean_size": 4.3, "mean_absolute_difference_in_changes_between_members_as_percent_of_their_mean_size": 6.0}, "B2GP-PLYP-D3(BJ) against ωB97M-V": {"on_each_member's_sign": {"agree": 25, "disagree": 0}, "on_each_pair's_order": {"agree": 285, "disagree": 0, "too_close_to_tell": 15}, "mean_difference": -0.036, "mean_absolute_difference_as_percent_of_the_mean_size": 2.4, "mean_absolute_difference_in_changes_between_members_as_percent_of_their_mean_size": 4.9}, "CCSD(T) against ωB97M-V": {"on_each_member's_sign": {"agree": 23, "disagree": 0, "too_close_to_tell": 1}, "on_each_pair's_order": {"agree": 267, "disagree": 0, "too_close_to_tell": 9}, "mean_difference": -0.0704, "mean_absolute_difference_as_percent_of_the_mean_size": 2.9, "mean_absolute_difference_in_changes_between_members_as_percent_of_their_mean_size": 3.4}}}, {"quantity": "the threshold at 0 K of dissociative ionisation, in eV", "methods_and_checks": ["A threshold is the least energy that an electron has to bring for the parts at rest, with no barrier or resonance calculated, and a negative one means that the step gives out energy. Single points in PySCF, in a triple-zeta basis with diffuse functions (quadruple zeta for CCSD(T)), on ωB97X-D3(BJ) structures, with a shared spin–orbit shift and, unless the value is vertical, zero-point energy. A member may never have been made. Each ion has the lowest form that any start reached. Other isomers weren't searched for, and may lie lower. The check that follows covers only the members that are marked as within it. On 16 measured thresholds of dissociative ionisation (of halomethanes, three hydrides and three carbonyls), ωB97M-V is off by a mean of 0.25 eV (2.1%), which passes the limit of 3% that was set beforehand, as do its trends."], "members": [{"member": "e⁻ + SiCpH → SiH⁺ + Cp + 2 e⁻ (X = Cp)", "ωB97M-V": 10.86, "PBE0-D3(BJ)": 11.2, "r²SCAN-D4": 11.22, "B2GP-PLYP-D3(BJ)": 11.0, "CCSD(T)": 10.99}, {"member": "e⁻ + SiH2 → SiH⁺ + H + 2 e⁻ (X = H)", "ωB97M-V": 11.01, "PBE0-D3(BJ)": 11.16, "r²SCAN-D4": 11.31, "B2GP-PLYP-D3(BJ)": 11.01, "CCSD(T)": 11.16}, {"member": "e⁻ + SiHMe → SiH⁺ + CH3 + 2 e⁻ (X = Me)", "ωB97M-V": 10.92, "PBE0-D3(BJ)": 11.13, "r²SCAN-D4": 11.11, "B2GP-PLYP-D3(BJ)": 10.9, "CCSD(T)": 11.02}, {"member": "e⁻ + SiHEt → SiH⁺ + C2H5 + 2 e⁻ (X = Et)", "ωB97M-V": 10.73, "PBE0-D3(BJ)": 10.96, "r²SCAN-D4": 10.94, "B2GP-PLYP-D3(BJ)": 10.69, "CCSD(T)": 10.83}, {"member": "e⁻ + SiH(CF3) → SiH⁺ + CF3 + 2 e⁻ (X = CF3, trifluoromethyl)", "ωB97M-V": 10.87, "PBE0-D3(BJ)": 10.92, "r²SCAN-D4": 10.98, "B2GP-PLYP-D3(BJ)": 10.8, "CCSD(T)": 10.96}, {"member": "e⁻ + SiH(vinyl) → SiH⁺ + C2H3 + 2 e⁻ (X = vinyl, vinyl)", "ωB97M-V": 11.39, "PBE0-D3(BJ)": 11.6, "r²SCAN-D4": 11.58, "B2GP-PLYP-D3(BJ)": 11.46, "CCSD(T)": 11.51}, {"member": "e⁻ + SiH3SiH → SiH⁺ + SiH3 + 2 e⁻ (X = SiH3, silyl)", "ωB97M-V": 10.41, "PBE0-D3(BJ)": 10.66, "r²SCAN-D4": 10.68, "B2GP-PLYP-D3(BJ)": 10.43, "CCSD(T)": 10.53}, {"member": "e⁻ + SiHF → SiH⁺ + F + 2 e⁻ (X = F)", "ωB97M-V": 13.95, "PBE0-D3(BJ)": 14.03, "r²SCAN-D4": 14.26, "B2GP-PLYP-D3(BJ)": 13.97, "CCSD(T)": 14.08}, {"member": "e⁻ + SiHCl → SiH⁺ + Cl + 2 e⁻ (X = Cl)", "ωB97M-V": 12.24, "PBE0-D3(BJ)": 12.46, "r²SCAN-D4": 12.61, "B2GP-PLYP-D3(BJ)": 12.22, "CCSD(T)": 12.3}, {"member": "e⁻ + SiHBr → SiH⁺ + Br + 2 e⁻ (X = Br)", "ωB97M-V": 11.48, "PBE0-D3(BJ)": 11.83, "r²SCAN-D4": 11.98, "B2GP-PLYP-D3(BJ)": 11.56, "CCSD(T)": 11.61}, {"member": "e⁻ + SiHI → SiH⁺ + I + 2 e⁻ (X = I)", "ωB97M-V": 10.71, "PBE0-D3(BJ)": 11.13, "r²SCAN-D4": 11.24, "B2GP-PLYP-D3(BJ)": 10.85, "CCSD(T)": 10.86}, {"member": "e⁻ + SiH(NCO) → SiH⁺ + NCO + 2 e⁻ (X = NCO, isocyanato)", "ωB97M-V": 12.48, "PBE0-D3(BJ)": 12.74, "r²SCAN-D4": 12.81, "B2GP-PLYP-D3(BJ)": 12.65, "CCSD(T)": 12.61}, {"member": "e⁻ + SiH(NH2) → SiH⁺ + NH2 + 2 e⁻ (X = NH2, amido)", "ωB97M-V": 12.31, "PBE0-D3(BJ)": 12.48, "r²SCAN-D4": 12.55, "B2GP-PLYP-D3(BJ)": 12.33, "CCSD(T)": 12.41}, {"member": "e⁻ + SiH(NHMe) → SiH⁺ + NHMe + 2 e⁻ (X = NHMe, methylamido)", "ωB97M-V": 12.08, "PBE0-D3(BJ)": 12.26, "r²SCAN-D4": 12.32, "B2GP-PLYP-D3(BJ)": 12.15, "CCSD(T)": 12.24}, {"member": "e⁻ + SiH(NHtBu) → SiH⁺ + NHtBu + 2 e⁻ (X = NHtBu, tert-butylamido)", "ωB97M-V": 12.1, "PBE0-D3(BJ)": 12.29, "r²SCAN-D4": 12.34, "B2GP-PLYP-D3(BJ)": 12.18, "CCSD(T)": 12.26}, {"member": "e⁻ + SiH(NMe2) → SiH⁺ + NMe2 + 2 e⁻ (X = NMe2, dimethylamido)", "ωB97M-V": 11.83, "PBE0-D3(BJ)": 12.02, "r²SCAN-D4": 12.06, "B2GP-PLYP-D3(BJ)": 11.94, "CCSD(T)": 12.03}, {"member": "e⁻ + SiH(NEt2) → SiH⁺ + NEt2 + 2 e⁻ (X = NEt2, diethylamido)", "ωB97M-V": 11.78, "PBE0-D3(BJ)": 11.97, "r²SCAN-D4": 12.01, "B2GP-PLYP-D3(BJ)": 11.9, "CCSD(T)": 12.0}, {"member": "e⁻ + SiH(NiPr2) → SiH⁺ + NiPr2 + 2 e⁻ (X = NiPr2, diisopropylamido)", "ωB97M-V": 11.78, "PBE0-D3(BJ)": 11.97, "r²SCAN-D4": 12.0, "B2GP-PLYP-D3(BJ)": 11.9, "CCSD(T)": 11.98}, {"member": "e⁻ + SiH(NsBu2) → SiH⁺ + NsBu2 + 2 e⁻ (X = NsBu2, di-sec-butylamido)", "ωB97M-V": 11.74, "PBE0-D3(BJ)": 11.94, "r²SCAN-D4": 11.94, "B2GP-PLYP-D3(BJ)": 11.85}, {"member": "e⁻ + SiH(NSi2H6) → SiH⁺ + NSi2H6 + 2 e⁻ (X = NSi2H6, disilylamido)", "ωB97M-V": 12.41, "PBE0-D3(BJ)": 12.58, "r²SCAN-D4": 12.59, "B2GP-PLYP-D3(BJ)": 12.56, "CCSD(T)": 12.61}, {"member": "e⁻ + SiH(OH) → SiH⁺ + OH + 2 e⁻ (X = OH, hydroxo)", "ωB97M-V": 12.9, "PBE0-D3(BJ)": 13.03, "r²SCAN-D4": 13.18, "B2GP-PLYP-D3(BJ)": 12.94, "CCSD(T)": 13.04}, {"member": "e⁻ + SiH(OMe) → SiH⁺ + OCH3 + 2 e⁻ (X = OMe, methoxo)", "ωB97M-V": 12.39, "PBE0-D3(BJ)": 12.49, "r²SCAN-D4": 12.6, "B2GP-PLYP-D3(BJ)": 12.5, "CCSD(T)": 12.6}, {"member": "e⁻ + SiH(OEt) → SiH⁺ + OEt + 2 e⁻ (X = OEt, ethoxo)", "note": "OEt keeps 1 imaginary mode, of up to 64i cm⁻¹, which pushing the atoms that way didn't remove.", "ωB97M-V": 12.38, "PBE0-D3(BJ)": 12.48, "r²SCAN-D4": 12.59, "B2GP-PLYP-D3(BJ)": 12.51, "CCSD(T)": 12.6}, {"member": "e⁻ + SiH(OSiH3) → SiH⁺ + SiH3O + 2 e⁻ (X = OSiH3, siloxo)", "ωB97M-V": 13.04, "PBE0-D3(BJ)": 13.15, "r²SCAN-D4": 13.24, "B2GP-PLYP-D3(BJ)": 13.18, "CCSD(T)": 13.25}, {"member": "e⁻ + SiH(SH) → SiH⁺ + SH + 2 e⁻ (X = SH, sulfanyl)", "ωB97M-V": 11.6, "PBE0-D3(BJ)": 11.89, "r²SCAN-D4": 12.01, "B2GP-PLYP-D3(BJ)": 11.62, "CCSD(T)": 11.69}], "agreement": {"margin": 0.05, "all methods": {"on_each_member's_sign": {"agree": 25, "disagree": 0}, "on_each_pair's_order": {"agree": 261, "disagree": 5, "too_close_to_tell": 34}}, "PBE0-D3(BJ) against ωB97M-V": {"on_each_member's_sign": {"agree": 25, "disagree": 0}, "on_each_pair's_order": {"agree": 275, "disagree": 2, "too_close_to_tell": 23}, "mean_difference": 0.199, "mean_absolute_difference_as_percent_of_the_mean_size": 1.7, "mean_absolute_difference_in_changes_between_members_as_percent_of_their_mean_size": 10.0}, "r²SCAN-D4 against ωB97M-V": {"on_each_member's_sign": {"agree": 25, "disagree": 0}, "on_each_pair's_order": {"agree": 268, "disagree": 5, "too_close_to_tell": 27}, "mean_difference": 0.27, "mean_absolute_difference_as_percent_of_the_mean_size": 2.3, "mean_absolute_difference_in_changes_between_members_as_percent_of_their_mean_size": 11.1}, "B2GP-PLYP-D3(BJ) against ωB97M-V": {"on_each_member's_sign": {"agree": 25, "disagree": 0}, "on_each_pair's_order": {"agree": 283, "disagree": 1, "too_close_to_tell": 16}, "mean_difference": 0.0684, "mean_absolute_difference_as_percent_of_the_mean_size": 0.7, "mean_absolute_difference_in_changes_between_members_as_percent_of_their_mean_size": 8.0}, "CCSD(T) against ωB97M-V": {"on_each_member's_sign": {"agree": 24, "disagree": 0}, "on_each_pair's_order": {"agree": 261, "disagree": 0, "too_close_to_tell": 15}, "mean_difference": 0.147, "mean_absolute_difference_as_percent_of_the_mean_size": 1.2, "mean_absolute_difference_in_changes_between_members_as_percent_of_their_mean_size": 5.5}}}, {"quantity": "the threshold at 0 K of dissociative attachment, with the electron on what remains, in eV", "methods_and_checks": ["A threshold is the least energy that an electron has to bring for the parts at rest, with no barrier or resonance calculated, and a negative one means that the step gives out energy. Single points in PySCF, in a triple-zeta basis with diffuse functions (quadruple zeta for CCSD(T)), on ωB97X-D3(BJ) structures, with a shared spin–orbit shift and, unless the value is vertical, zero-point energy. A member may never have been made. Each ion has the lowest form that any start reached. Other isomers weren't searched for, and may lie lower. Thresholds of attachment aren't checked against measurements."], "members": [{"member": "e⁻ + SiCpH → SiH⁻ + Cp (X = Cp)", "ωB97M-V": 2.0, "PBE0-D3(BJ)": 1.78, "r²SCAN-D4": 1.55, "B2GP-PLYP-D3(BJ)": 1.99, "CCSD(T)": 1.83}, {"member": "e⁻ + SiH2 → SiH⁻ + H (X = H)", "ωB97M-V": 2.15, "PBE0-D3(BJ)": 1.74, "r²SCAN-D4": 1.65, "B2GP-PLYP-D3(BJ)": 2.0, "CCSD(T)": 2.0}, {"member": "e⁻ + SiHMe → SiH⁻ + CH3 (X = Me)", "ωB97M-V": 2.07, "PBE0-D3(BJ)": 1.7, "r²SCAN-D4": 1.44, "B2GP-PLYP-D3(BJ)": 1.89, "CCSD(T)": 1.86}, {"member": "e⁻ + SiHEt → SiH⁻ + C2H5 (X = Et)", "ωB97M-V": 1.87, "PBE0-D3(BJ)": 1.53, "r²SCAN-D4": 1.27, "B2GP-PLYP-D3(BJ)": 1.68, "CCSD(T)": 1.67}, {"member": "e⁻ + SiH(CF3) → SiH⁻ + CF3 (X = CF3, trifluoromethyl)", "ωB97M-V": 2.01, "PBE0-D3(BJ)": 1.5, "r²SCAN-D4": 1.32, "B2GP-PLYP-D3(BJ)": 1.79, "CCSD(T)": 1.8}, {"member": "e⁻ + SiH(vinyl) → SiH⁻ + C2H3 (X = vinyl, vinyl)", "ωB97M-V": 2.54, "PBE0-D3(BJ)": 2.17, "r²SCAN-D4": 1.92, "B2GP-PLYP-D3(BJ)": 2.45, "CCSD(T)": 2.35}, {"member": "e⁻ + SiH3SiH → SiH⁻ + SiH3 (X = SiH3, silyl)", "ωB97M-V": 1.55, "PBE0-D3(BJ)": 1.24, "r²SCAN-D4": 1.02, "B2GP-PLYP-D3(BJ)": 1.42, "CCSD(T)": 1.37}, {"member": "e⁻ + SiHF → SiH⁻ + F (X = F)", "ωB97M-V": 5.09, "PBE0-D3(BJ)": 4.61, "r²SCAN-D4": 4.59, "B2GP-PLYP-D3(BJ)": 4.96, "CCSD(T)": 4.91}, {"member": "e⁻ + SiHCl → SiH⁻ + Cl (X = Cl)", "ωB97M-V": 3.38, "PBE0-D3(BJ)": 3.04, "r²SCAN-D4": 2.94, "B2GP-PLYP-D3(BJ)": 3.21, "CCSD(T)": 3.13}, {"member": "e⁻ + SiHBr → SiH⁻ + Br (X = Br)", "ωB97M-V": 2.62, "PBE0-D3(BJ)": 2.4, "r²SCAN-D4": 2.32, "B2GP-PLYP-D3(BJ)": 2.55, "CCSD(T)": 2.45}, {"member": "e⁻ + SiHI → SiH⁻ + I (X = I)", "ωB97M-V": 1.86, "PBE0-D3(BJ)": 1.71, "r²SCAN-D4": 1.57, "B2GP-PLYP-D3(BJ)": 1.84, "CCSD(T)": 1.69}, {"member": "e⁻ + SiH(NCO) → SiH⁻ + NCO (X = NCO, isocyanato)", "ωB97M-V": 3.62, "PBE0-D3(BJ)": 3.31, "r²SCAN-D4": 3.14, "B2GP-PLYP-D3(BJ)": 3.64, "CCSD(T)": 3.45}, {"member": "e⁻ + SiH(NH2) → SiH⁻ + NH2 (X = NH2, amido)", "ωB97M-V": 3.45, "PBE0-D3(BJ)": 3.06, "r²SCAN-D4": 2.89, "B2GP-PLYP-D3(BJ)": 3.32, "CCSD(T)": 3.25}, {"member": "e⁻ + SiH(NHMe) → SiH⁻ + NHMe (X = NHMe, methylamido)", "ωB97M-V": 3.23, "PBE0-D3(BJ)": 2.84, "r²SCAN-D4": 2.65, "B2GP-PLYP-D3(BJ)": 3.14, "CCSD(T)": 3.08}, {"member": "e⁻ + SiH(NHtBu) → SiH⁻ + NHtBu (X = NHtBu, tert-butylamido)", "ωB97M-V": 3.25, "PBE0-D3(BJ)": 2.87, "r²SCAN-D4": 2.68, "B2GP-PLYP-D3(BJ)": 3.17, "CCSD(T)": 3.1}, {"member": "e⁻ + SiH(NMe2) → SiH⁻ + NMe2 (X = NMe2, dimethylamido)", "ωB97M-V": 2.97, "PBE0-D3(BJ)": 2.59, "r²SCAN-D4": 2.4, "B2GP-PLYP-D3(BJ)": 2.93, "CCSD(T)": 2.87}, {"member": "e⁻ + SiH(NEt2) → SiH⁻ + NEt2 (X = NEt2, diethylamido)", "ωB97M-V": 2.92, "PBE0-D3(BJ)": 2.54, "r²SCAN-D4": 2.34, "B2GP-PLYP-D3(BJ)": 2.89, "CCSD(T)": 2.84}, {"member": "e⁻ + SiH(NiPr2) → SiH⁻ + NiPr2 (X = NiPr2, diisopropylamido)", "ωB97M-V": 2.93, "PBE0-D3(BJ)": 2.55, "r²SCAN-D4": 2.33, "B2GP-PLYP-D3(BJ)": 2.89, "CCSD(T)": 2.81}, {"member": "e⁻ + SiH(NsBu2) → SiH⁻ + NsBu2 (X = NsBu2, di-sec-butylamido)", "ωB97M-V": 2.88, "PBE0-D3(BJ)": 2.51, "r²SCAN-D4": 2.28, "B2GP-PLYP-D3(BJ)": 2.84}, {"member": "e⁻ + SiH(NSi2H6) → SiH⁻ + NSi2H6 (X = NSi2H6, disilylamido)", "ωB97M-V": 3.55, "PBE0-D3(BJ)": 3.15, "r²SCAN-D4": 2.92, "B2GP-PLYP-D3(BJ)": 3.55, "CCSD(T)": 3.44}, {"member": "e⁻ + SiH(OH) → SiH⁻ + OH (X = OH, hydroxo)", "ωB97M-V": 4.04, "PBE0-D3(BJ)": 3.61, "r²SCAN-D4": 3.52, "B2GP-PLYP-D3(BJ)": 3.93, "CCSD(T)": 3.88}, {"member": "e⁻ + SiH(OMe) → SiH⁻ + OCH3 (X = OMe, methoxo)", "ωB97M-V": 3.53, "PBE0-D3(BJ)": 3.07, "r²SCAN-D4": 2.94, "B2GP-PLYP-D3(BJ)": 3.49, "CCSD(T)": 3.43}, {"member": "e⁻ + SiH(OEt) → SiH⁻ + OEt (X = OEt, ethoxo)", "note": "OEt keeps 1 imaginary mode, of up to 64i cm⁻¹, which pushing the atoms that way didn't remove.", "ωB97M-V": 3.52, "PBE0-D3(BJ)": 3.06, "r²SCAN-D4": 2.92, "B2GP-PLYP-D3(BJ)": 3.5, "CCSD(T)": 3.44}, {"member": "e⁻ + SiH(OSiH3) → SiH⁻ + SiH3O (X = OSiH3, siloxo)", "ωB97M-V": 4.19, "PBE0-D3(BJ)": 3.72, "r²SCAN-D4": 3.57, "B2GP-PLYP-D3(BJ)": 4.18, "CCSD(T)": 4.09}, {"member": "e⁻ + SiH(SH) → SiH⁻ + SH (X = SH, sulfanyl)", "ωB97M-V": 2.74, "PBE0-D3(BJ)": 2.46, "r²SCAN-D4": 2.34, "B2GP-PLYP-D3(BJ)": 2.61, "CCSD(T)": 2.53}], "agreement": {"margin": 0.05, "all methods": {"on_each_member's_sign": {"agree": 25, "disagree": 0}, "on_each_pair's_order": {"agree": 261, "disagree": 4, "too_close_to_tell": 35}}, "PBE0-D3(BJ) against ωB97M-V": {"on_each_member's_sign": {"agree": 25, "disagree": 0}, "on_each_pair's_order": {"agree": 276, "disagree": 2, "too_close_to_tell": 22}, "mean_difference": -0.368, "mean_absolute_difference_as_percent_of_the_mean_size": 12.4, "mean_absolute_difference_in_changes_between_members_as_percent_of_their_mean_size": 9.8}, "r²SCAN-D4 against ωB97M-V": {"on_each_member's_sign": {"agree": 25, "disagree": 0}, "on_each_pair's_order": {"agree": 269, "disagree": 4, "too_close_to_tell": 27}, "mean_difference": -0.538, "mean_absolute_difference_as_percent_of_the_mean_size": 18.2, "mean_absolute_difference_in_changes_between_members_as_percent_of_their_mean_size": 11.2}, "B2GP-PLYP-D3(BJ) against ωB97M-V": {"on_each_member's_sign": {"agree": 25, "disagree": 0}, "on_each_pair's_order": {"agree": 284, "disagree": 1, "too_close_to_tell": 15}, "mean_difference": -0.084, "mean_absolute_difference_as_percent_of_the_mean_size": 2.9, "mean_absolute_difference_in_changes_between_members_as_percent_of_their_mean_size": 8.0}, "CCSD(T) against ωB97M-V": {"on_each_member's_sign": {"agree": 24, "disagree": 0}, "on_each_pair's_order": {"agree": 261, "disagree": 0, "too_close_to_tell": 15}, "mean_difference": -0.159, "mean_absolute_difference_as_percent_of_the_mean_size": 5.4, "mean_absolute_difference_in_changes_between_members_as_percent_of_their_mean_size": 5.4}}}]}